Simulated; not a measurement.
{"formula": "Na2Mg(H2P2O7)2·4H2O", "space_group": "P2_1/m", "property": "band gap", "method": {"name": "HSE06, without phonons or spin–orbit coupling, but for the values that name the coupling", "program": "dft"}, "structure": {"cell": {"a": 7.871, "b": 11.446, "c": 8.982, "beta": 113.98}, "sites": [["Na", "2e", 0.0174, 0.25, 0.0547], ["Na", "2e", 0.7692, 0.25, 0.5905], ["Mg", "2e", 0.4802, 0.25, 0.2387], ["H", "4f", 0.0622, 0.1832, 0.3776], ["H", "4f", 0.1227, 0.1817, 0.798], ["H", "4f", 0.1637, 0.5179, 0.8317], ["H", "4f", 0.2461, 0.505, 0.3686], ["H", "4f", 0.3821, 0.1822, 0.4825], ["H", "4f", 0.3727, 0.6836, 0.9656], ["P", "4f", 0.2997, 0.5117, 0.1459], ["P", "4f", 0.2985, 0.4993, 0.6614], ["O", "2e", 0.0527, 0.25, 0.8042], ["O", "2e", 0.4447, 0.25, 0.4601], ["O", "2e", 0.5543, 0.25, 0.0428], ["O", "2e", 1.009, 0.25, 0.3078], ["O", "4f", 0.1494, 0.0283, 0.7301], ["O", "4f", 0.1962, 0.5803, 0.9921], ["O", "4f", 0.2475, 0.5632, 0.2834], ["O", "4f", 0.2536, 0.0734, 0.5101], ["O", "4f", 0.2859, 0.119, 0.139], ["O", "4f", 0.3224, 0.6268, 0.6409], ["O", "4f", 0.4861, 0.0495, 0.8038]], "relaxed_in": "r²SCAN+rVV10", "starting_structure": "a measured one from the Crystallography Open Database"}, "values": {"band_gap_eV": 7.34, "gap_type": "direct", "valence_top_at": "Γ", "conduction_bottom_at": "Γ", "least_direct_gap_eV": 7.34, "band_gap_with_spin_orbit_eV": 7.34}, "ground_state": {"method": "r²SCAN+rVV10", "program": "dft", "energy_above_hull_meV_per_atom": 13, "band_gap_eV": 5.94, "magnetic_order": "none"}, "notes_on_the_results": {"notes": ["Spin–orbit coupling doesn't change the gap in r²SCAN on this structure, and so is taken not to change HSE06's."], "on_the_method": {"known_error": "In our tests on 19 crystals other than halides to which it gave over 6 eV, HSE06 missed the measured gap, mostly an edge of absorption, by 0.65 eV on average, and was usually too narrow."}}, "run_times": {"this_property": ["HSE06 single point with band energies (74 atoms, 8 k-points, bands at 4 k-points): 41 s on 32 vCPUs (AMD EPYC).", "r²SCAN single point, 2 runs (74 atoms): 11 s (20 k-points) and 18 s (60 k-points) on 16 vCPUs (AMD EPYC).", "r²SCAN single point with band energies, 2 runs (74 atoms, 20 k-points): 13 s (bands at 5 k-points) and 36 s (bands at 62 k-points) on 16 vCPUs (AMD EPYC).", "r²SCAN+SOC single point with band energies (74 atoms, 20 k-points, with a search for the band edges over many further k-points): 58 s on 16 vCPUs (AMD EPYC).", "Together these used 58 vCPU-minutes.", "Of these, the runs added for a study of the band edges with spin–orbit coupling (methods run: r²SCAN, r²SCAN+SOC) used 36 vCPU-minutes.", "A calculation may also rest on runs that weren't added for it."]}}